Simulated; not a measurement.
{"formula": "Ag5AuF6", "space_group": "C2/m", "property": "Mössbauer parameters", "of": {"nucleus": "197Au"}, "method": {"name": "r²SCAN", "program": "dft", "known_error": "Those of linear gold(I) were 11 to 38% too small, and those of square-planar gold(III) up to 1.9 mm/s off, most of all where the measured one is near zero."}, "notes": ["Spin–orbit coupling is left out, which can move the gradients at and beside Au. In our tests it moved some heavy elements' by next to nothing, and Bi's in Bi₂Se₃ by over half.", "The remaining notes are on the crystal's structure and ground state.", "r²SCAN puts Cu's and Ag's filled d levels too high, so such a compound's gap is typically 1 to 2 eV too narrow, and can close."], "values": {"sites": {"Au": {"isomer_shift_mm_per_s": null, "quadrupole_splitting_mm_per_s": -1.5, "Vzz_1e21_V_per_m2": -14.0, "asymmetry": 0.23, "Vzz_axis": "towards a neighbouring F"}}}, "structure": {"cell": {"a": 6.181, "b": 10.077, "c": 5.788, "beta": 95.71}, "sites": [["Ag", "2a", 0, 0, 0], ["Ag", "4g", 0, 0.3627, 0], ["Ag", "4h", 0, 0.2139, 0.5], ["Au", "2d", 0, 0.5, 0.5], ["F", "4i", 0.2139, 0, 0.6352], ["F", "8j", 0.1969, 0.1761, 0.194]], "relaxed_in": "r²SCAN", "starting_structure": "a calculated one from the Alexandria database"}, "ground_state": {"method": "r²SCAN", "program": "dft", "energy_above_hull_meV_per_atom": 44, "magnetic_order": "none"}, "notes_on_the_results": {"notes": ["The parameters are for atoms at rest. Velocities are for the γ ray of 77.3 keV. The splitting has the sign of eQVzz, for the ground level's tabulated quadrupole moment Q of +547 mb (Stone, IAEA, INDC(NDS)-0833, 2021).", "At Au the isomer shift comes out as −0.19 mm/s.", "By Löwdin's projections in the DFT code, Au's d orbitals hold 9.47 electrons, and dxy + dx²−y² − (dxz + dyz)/2 − dz² is +0.45, with z along the axis of Vzz. These counts move charge from anions to cations, so they compare only between sites with like neighbours, and to about 0.03 electron. A positive imbalance makes Vzz more positive, but uneven p orbitals, which aren't counted, often outweigh it.", "The isomer shift is against a source in Pt, from the density at the nucleus by a straight line that is fitted to the measured shifts of 12 sites. It misses those by nearly a fifth of their range, so the shift isn't given as a value."]}, "run_times": {"this_property": ["r²SCAN single point with electric field gradients (12 atoms, 240 k-points): 45 s on 4 vCPUs (Intel Xeon).", "r²SCAN single point (12 atoms, 240 k-points): 28 s on 4 vCPUs (AMD EPYC).", "Together these used 4.9 vCPU-minutes."]}}